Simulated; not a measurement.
{"formula": "Ti4V3Co5", "space_group": "Amm2", "property": "Bader charges", "method": {"name": "r²SCAN, with Bader's analysis of the density", "program": "our DFT code", "known_error": "In our tests on over 100 crystals, our DFT code's and VASP's mean charges of an element differed by 0.01 e in the median, and by about 0.3 e at most, in perchlorates, where our DFT code's match a calculation with all the electrons."}, "notes": ["Sites are numbered by element in the order of the structure's list, and are given only where an element's atoms differ by 0.05 e or more.", "A Bader charge is not an oxidation state: in a salt it's usually smaller, and in an alloy it also counts how the atoms share the space.", "Our own script averages the atoms' charges, and gives any maximum of the density on a bond between two like atoms of a non-metal or metalloid to those atoms.", "Electrons between the atoms, as in an electride, count as an atom's unless the density has a maximum there.", "The remaining notes are on the crystal's structure and ground state.", "r²SCAN puts the magnetic metals Cr, Fe and Co too low in energy beside many of their compounds, so one that has been made can seem unstable, most of all where that element is among its competing phases."], "caution": "The crystal's structure or ground state is in some doubt; see the notes after the results.", "values": {"mean_charges_e": {"Ti": 1.26, "V": 0.34, "Co": -1.21}, "charges_of_unlike_sites_e": {"V1": 0.15, "V2": 0.43, "Co1": -1.07, "Co2": -1.42, "Co3": -1.08}, "mean_basin_volumes_Å3": {"Ti": 10.5, "V": 12.2, "Co": 15.2}}, "structure": {"cell": {"a": 7.585, "b": 4.892, "c": 8.339}, "sites": [["Ti", "4c", 0.1942, 0, 0], ["Ti", "4c", 0.3238, 0, 0.3347], ["V", "2a", 0, 0, 0.4657], ["V", "4c", 0.2567, 0, 0.6671], ["Co", "2b", 0.5, 0, 0.8375], ["Co", "4d", 0, 0.2473, 0.2346], ["Co", "4e", 0.5, 0.2404, 0.0796]], "relaxed_in": "r²SCAN", "starting_structure": "a guess, made by putting other elements into another crystal's structure, and relaxing or resizing it with learned potentials"}, "ground_state": {"method": "r²SCAN", "program": "our DFT code", "energy_above_hull_meV_per_atom": 103, "magnetic_order": "antiferromagnetic", "kind_of_order_is_decided_in_this_method": false}, "notes_on_the_results": {"notes": ["The remaining notes are on the crystal's structure and ground state.", "The magnetic order is undecided, since the lowest states are too close to rank with confidence. DFT often gives a metal weak moments that the real one lacks, so this one's may not be real."]}, "run_times": {"this_property": ["Our DFT code, r²SCAN single point with Bader charges (24 atoms, 300 k-points, spin-polarised): 5.2 min on 16 vCPUs (AMD EPYC)."]}}